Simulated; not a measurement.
{"formula": "SrCa2LaPd", "space_group": "P4/mmm", "property": "relaxed structure and formation energy", "method": {"name": "r²SCAN", "program": "dft", "known_error": "On alloys and other crystals with few anions or none in our tests, it missed measured formation enthalpies by 0.05 eV per atom and volumes by 1.5% on average. Its competing phases and elements may have used any of our builds. Put on one zero, their energies agreed within 0.13 meV per atom in nine of ten, but about one magnetic run in fifty ended in another state."}, "notes": ["A learned potential took the relaxation's first steps, and DFT finished it. No distortion of lower symmetry was looked for, except any that an order of spins or orbitals brings, so the crystal may be unstable against one.", "The hull is built from a list of measured and predicted phases of these elements, in the same method. Most of those were relaxed by a learned potential and then loosely by DFT, which in a few left the potential's cell as it was.", "In our tests the cohesive energies of 22 transition metals missed by 0.4 eV per atom on average, and a compound carries its elements' errors in proportion.", "The states at the Fermi level are averaged over about 0.1 eV.", "Our list of phases has no other structure of this formula, so none was compared."], "structure": {"cell": {"a": 5.882, "c": 5.611}, "sites": [["Sr", "1a", 0, 0, 0], ["Ca", "2e", 0, 0.5, 0.5], ["La", "1c", 0.5, 0.5, 0], ["Pd", "1d", 0.5, 0.5, 0.5]], "relaxed_in": "r²SCAN", "before_relaxation": {"source": "a calculated one from the Alexandria database", "space_group": "P4/mmm", "cell": {"a": 5.857, "c": 5.641}, "sites": [["Sr", "1a", 0, 0, 0], ["Ca", "2e", 0, 0.5, 0.5], ["La", "1c", 0.5, 0.5, 0], ["Pd", "1d", 0.5, 0.5, 0.5]]}}, "values": {"formation_energy_eV_per_atom": -0.309, "energy_above_hull_meV_per_atom": 40, "cohesive_energy_eV_per_atom": 3.11, "band_gap_eV": 0.0, "states_at_fermi_level_per_eV_per_atom": 0.57, "unenhanced_sommerfeld_coefficient_mJ_per_K2_per_mol_of_atoms": 1.33, "density_g_per_cm3": 3.53, "volume_Å3_per_atom": 38.83, "magnetic_order": "none", "dimensions_of_bonding": 3, "is_polar": false, "nearest_neighbours_Å": {"La–Pd": 2.81, "Ca–Pd": 2.94, "Sr–Ca": 4.06}, "neighbours": {"Sr": "8 Ca at 4.06 Å and 4 La at 4.16 Å [cuboctahedron]", "Ca": "2 Pd at 2.94 Å (180° apart), 4 Sr at 4.06 Å and 4 La at 4.06 Å", "La": "2 Pd at 2.81 Å (180° apart), 8 Ca at 4.06 Å and 4 Sr at 4.16 Å", "Pd": "2 La at 2.81 Å and 4 Ca at 2.94 Å"}, "lowest_mixture_of_other_formulas": [{"formula": "Ca5Pd2", "space_group": "C2/c", "share_of_atoms": 0.4, "formation_energy_eV_per_atom": -0.484, "structure_is_from": "the Materials Project"}, {"formula": "Sr2Ca", "space_group": "P-3m1", "share_of_atoms": 0.3, "formation_energy_eV_per_atom": -0.01, "structure_is_from": "our own calculations"}, {"formula": "La7Pd3", "space_group": "P6_3mc", "share_of_atoms": 0.286, "formation_energy_eV_per_atom": -0.534, "structure_is_from": "the Materials Project"}, {"formula": "Ca", "share_of_atoms": 0.014}], "energy_above_that_mixture_meV_per_atom": 40}, "notes_on_the_results": {"notes": ["The formation energy is relative to fcc Sr (ferromagnetic in r²SCAN, unlike the real metal; the moments lower that metal by about 8 meV per Sr atom), fcc Ca, double hcp La and fcc Pd (ferromagnetic in r²SCAN, unlike the real metal; the moments lower that metal by about 10 meV per Pd atom).", "No lower state came from starting with parallel spins."]}, "run_times": {"relaxation_and_ground_state": ["The learned potential PET-MAD, first guess at the structure, which DFT may not use (5 atoms): 15 s on 4 vCPUs (AMD EPYC).", "r²SCAN single point, 4 runs (5 atoms): from 7 s (180 k-points, light settings) to 13 s (180 k-points, spin-polarised, light settings) on 4 vCPUs (AMD EPYC), summing to 45 s.", "r²SCAN relaxation, 2 runs (5 atoms): 18 s (200 k-points, 6 steps) and 23 s (432 k-points, 5 steps) on 4 vCPUs (AMD EPYC).", "r²SCAN single point with band energies (5 atoms, 250 k-points, bands at 115 k-points): 11 s on 4 vCPUs (AMD EPYC).", "Together these used 7.5 vCPU-minutes."]}}